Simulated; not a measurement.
{"formula": "Ag2Ga2SeS3", "space_group": "C2", "property": "point defect", "of": {"defect": "N on S's site", "site": ["S", "2b", 0, 0.2732, 0.5]}, "method": {"name": "HSE06 supercell at one k-point, with the atoms held where r²SCAN left them after a search in PBEsol, and corrected for its size", "program": "VASP 6.6.1, with our DFT code for the band gap and the permittivities, and pydefect 0.10.1 for the correction", "known_error": "Only two deep acceptors' levels were checked, which were 0.06 and 0.13 eV deeper than measured."}, "notes": ["Charges from +1 to −1 were calculated, in a supercell of 48 atoms whose images lie 10.6 Å apart. There, at one mean-value k-point, away from Γ, VASP relaxed nine defect structures with PBEsol, and then, with r²SCAN, the best at each charge that the defect held. A relaxation stops, often at its first step in the second functional, once it is predicted to gain under 4 meV more in the first or 8 meV in the second, and that gain is counted. One that runs out of steps may have up to 50 meV left. The size correction (after Kumagai and Oba) uses a static permittivity of 9.4 to 9.6 by axis. Of two sites it is on the one that is lowest at a charge of −1, by 0.04 eV in PBEsol. Its other charges were started only there, and on another site its levels may differ.", "Only the nearest neighbours are listed, so longer bonds may be left out.", "The remaining notes are on the crystal's structure and ground state.", "r²SCAN puts Cu's and Ag's filled d levels too high, so such a compound's gap is typically 0.6 to 1.1 eV too narrow, and can close."], "values": {"host_band_gap_eV": 2.03, "stable_charges": [0, -1], "transition_levels": [{"charges": "0/-1", "above_valence_band_eV": 0.43, "below_conduction_band_eV": 1.6}]}, "structure": {"cell": {"a": 11.988, "b": 5.763, "c": 5.877, "beta": 118.54}, "sites": [["Ag", "4c", 0.135, 0, 0.871], ["Ga", "4c", 0.126, 0.4825, 0.3803], ["Se", "2a", 0, 0.7101, 0], ["S", "2b", 0, 0.2732, 0.5], ["S", "4c", 0.249, 0.2322, 0.2919]], "relaxed_in": "r²SCAN", "starting_structure": "a calculated one from the Materials Project"}, "ground_state": {"method": "r²SCAN", "program": "our DFT code", "energy_above_hull_meV_per_atom": 3, "magnetic_order": "none"}, "notes_on_the_results": {"notes": ["VASP then ran HSE06 on three of the defect's structures and on the perfect cell, with the atoms held. Those are the states that were stable in r²SCAN or might become so, and the hybrid hasn't tested any other charge. The valence-band top is the perfect cell's highest level, moved by r²SCAN's step from its k-point to the true top, and the gap of 2.0 eV is HSE06's by our DFT code.", "As the Fermi level rises through the gap, the defect's charge goes from 0 to −1. (0/−1) lies 0.43 eV above the valence-band top and 1.60 eV below the conduction-band bottom. No positive state was found to be stable in the gap (though the crossing (+1/0) lies only 0.15 eV inside the valence band).", "Counting from the valence-band top, the study from r²SCAN's energies, in the same gap, has (0/−1) at 0.63 eV. Not all of that study's levels are settled.", "At a charge of −1, it has 2 Ga at 1.87 Å and 2 Ag at 2.24 Å, where S had 2 Ga at 2.29 Å and 2 Ag at 2.55 Å. At a charge of 0, with one unpaired electron and 41% of the atoms' spin on one N, it has 2 Ga at 1.90 Å and 2 Ag at 2.23 Å, where S had 2 Ga at 2.29 Å and 2 Ag at 2.55 Å."]}, "run_times": {"this_property": ["Our DFT code, r²SCAN single point (8 atoms, 60 k-points): 12 s on 4 vCPUs (AMD EPYC).", "Our DFT code, HSE06 single point with band energies (8 atoms, 100 k-points, bands at 3 k-points): 99 s on 16 vCPUs (AMD EPYC).", "Our DFT code, r²SCAN single point with band energies (8 atoms, 5×5×5 k-mesh, bands at 4 k-points): 16 s on 4 vCPUs (AMD EPYC).", "Our DFT code, r²SCAN DFPT Γ-point phonons, permittivity and Born charges with their ground state (8 atoms, 128 k-points, 726-point k-mesh for the density and further k-points of its own for the field's response): 2.3 min on 16 vCPUs (AMD EPYC).", "pydefect, finite-size charge corrections, 14 runs: 2 to 4 s each on 4 vCPUs (AMD EPYC), summing to 43 s.", "Its runs, timed or not, include those on the perfect crystal, and the semilocal search for the defect's structures."]}}